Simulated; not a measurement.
{"formula": "Sr2CoRh2", "space_group": "Immm", "property": "magnetic ground state among collinear orders", "method": {"name": "r²SCAN", "program": "our DFT code", "known_error": "On metals of V to Ni other than oxides and halides in our tests, it told rightly whether a magnet has a net moment or is an antiferromagnet in 82 of 96, made strong magnets' net moments 14% too large on average, and gave moments to 13 of 22 that have no magnetic order. Its competing phases and elements may have used any of our builds. Put on one zero, their energies agreed within 0.13 meV per atom in nine of ten, but about one magnetic run in fifty ended in another state."}, "notes": ["The moments are spins alone, and a site's is that within a sphere whose radius is about 0.4 of its atom's shortest bond.", "r²SCAN puts the magnetic metals Cr, Fe and Co too low in energy beside many of their compounds, so one that has been made can seem unstable, most of all where that element is among its competing phases.", "Plain r²SCAN's moments in the antiferromagnetic metals that we tested were about right where the measured ones are large, but 1 to 2 μB too high where those are about 2 μB or less. Plain r²SCAN also gives moments, small or large, to many metals that have no magnetic order."], "caution": "Some of these results are doubtful; see the notes after them.", "structure": {"cell": {"a": 4.213, "b": 5.504, "c": 9.493}, "sites": [["Sr", "4i", 0, 0, 0.3013], ["Co", "2b", 0, 0.5, 0.5], ["Rh", "4g", 0, 0.2542, 0]], "relaxed_in": "r²SCAN", "starting_structure": "a calculated one from the Alexandria database"}, "values": {"magnetic_order": "antiferromagnetic", "kind_of_order_is_decided_in_this_method": true, "net_moment_μB_per_formula_unit": 0.0, "site_moments_μB": {"Co": [2.05, -2.05], "Rh": [0.37, -0.37, 0.06, -0.06]}, "list_of_orders_from_another_structure_or_filling": [{"order": "the ground state's order (spins opposed in half of the Co–Co pairs at 4.10 Å and half at 5.64 Å)", "energy_meV_per_magnetic_atom": -46}, {"order": "spins opposed in half of the Co–Co pairs at 4.10 Å and all at 5.64 Å", "energy_meV_per_magnetic_atom": -37}, {"order": "spins opposed in all of the Co–Co pairs at 4.10 Å and all at 5.64 Å", "energy_meV_per_magnetic_atom": -23}, {"order": "spins opposed in all of the Co–Co pairs at 4.10 Å and half at 5.64 Å", "energy_meV_per_magnetic_atom": -21}, {"order": "parallel spins", "energy_meV_per_magnetic_atom": 0}]}, "ground_state": {"method": "r²SCAN", "program": "our DFT code", "energy_above_hull_meV_per_atom": 52}, "repeats": [{"of": "relaxation and ground state", "report": ["VASP relaxed Sr₂CoRh₂ again in r²SCAN, from our DFT code's structure but with its own starting spins, with VASP's own PAW files and energies of the elements. Our DFT code's values are in brackets.", "It has space group Immm, with a = 4.272 Å (4.213 Å), b = 5.419 Å (5.504 Å), c = 9.565 Å (9.493 Å), and no atom shifted by more than 0.014 Å within the cell.", "Formation energy: −0.148 eV per atom (−0.142).", "Volume: 22.14 Å³ per atom (22.01).", "Gap: 0.00 eV (0.00).", "Net moment: 0.00 μB per formula unit (0.00).", "Largest site moment: 2.00 μB (2.05).", "Magnetism: antiferromagnetic, with no net moment. Spins are parallel out to 5.42 Å, and opposed in all of the Co–Co pairs at 5.90 Å and in none at 6.90 Å. The spins form alternating (001) layers, 4.8 Å apart. The moments within atomic spheres, whose radii are about 0.4 of each atom's shortest bond and so grow with it, are Co ±2.00, Rh ±0.50 μB.", "This is the lowest state found from seven collinear starts. On the structure relaxed from parallel spins, rougher runs with fewer k-points give the states these energies in meV per Co, by the share of Co–Co pairs that are opposed: this order (none at 4.27 Å, none at 5.42 Å and all at 5.90 Å), −26; parallel, 0; all at 4.27 Å, all at 5.42 Å and half at 5.90 Å, +2.7; all at 4.27 Å, none at 5.42 Å and half at 5.90 Å, +14.7. With each relaxed and with the full k-points, this state lies 18.9 meV per Co below parallel spins. The list leaves out further states, from +150 up."], "run_times": {"this_calculation": ["VASP, r²SCAN single point, 7 runs (5 atoms, light settings): from 4.3 min (48 k-points, spin-polarised) to 88 min (480 k-points, spin-polarised) on 4 vCPUs, summing to 6.0 h.", "VASP, r²SCAN single point, 6 runs (spin-polarised): from 14 min (10 atoms, 216 k-points, light settings) to 91 min (10 atoms, 210 k-points) on 16 vCPUs (AMD EPYC), summing to 3.8 h.", "The learned potential PET-OMat, finite-difference Hessian to precondition DFT's relaxation, 4 runs: from 8 s (5 atoms) to 14 s (10 atoms) on 4 vCPUs, summing to 44 s.", "VASP, r²SCAN relaxation, 4 runs (spin-polarised): from 39 min (5 atoms, 192 k-points, 4 steps) to 1.8 h (10 atoms, 210 k-points, 4 steps) on 16 vCPUs (AMD EPYC), summing to 4.4 h.", "VASP, r²SCAN single point with band energies, 3 runs (10 atoms, 210 k-points, bands at 120 k-points, spin-polarised): 59 to 82 min each on 16 vCPUs, summing to 3.4 h.", "Together these used 208 vCPU-hours."]}}], "notes_on_the_results": {"notes": ["By their coarse meshes of k-points, the list's energies can be several meV off.", "The runs in the list of orders had another structure, spin state or filling of the orbitals than the ground state, so their energies don't measure the coupling of its spins.", "Spins are opposed in half of the Co–Co pairs at 4.21 Å and in half at 5.50 Å.", "This is the lowest state found from ten collinear starts. The list's distances and energies, per Co, are from rougher runs with fewer k-points, on the structure to which parallel spins first relaxed. With the two compared states relaxed and with the full k-points, this state lies 23 meV per Co below parallel spins. The list leaves out further states, from −19.5 up.", "Parallel spins gain 40 meV per Co in another structure, to which an opposed order led, and the comparison allows for that.", "In its magnetic order, a distortion shifts atoms by up to 0.01 Å, which is averaged out in the structure that is given."]}}